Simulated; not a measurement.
{"formula": "Cs3NaZn2F8", "space_group": "P-3m1", "property": "orbital make-up of the electronic states", "method": {"name": "r²SCAN, with Löwdin's projections of the states", "program": "our DFT code", "known_error": "In our tests on 61 crystals, our DFT code and VASP agreed within 0.05 eV on a centre and 1 point on a share nine times in ten, but another choice of orbitals often changes a share by 10 to 60% of itself, and typically moves a centre by 0.1 eV, or by 0.3 for an early metal's d and 0.7 for a metal's p."}, "notes": ["Our DFT code projects the states on free atoms' orbitals, made orthogonal by Löwdin's method, and our own script averages over energy, so counts and shares are approximate.", "A shell's centre is the mean energy of the middle 80% of its filled states, over all its element's atoms, and its marks are the means around their 10% and 90% points. Its count includes its share of the bonds, so a formally empty shell has one too.", "What a shell has below the lowest energy that is counted, as in the 2s bands of N, O and F, is left out, so its count can be short.", "In our tests against measurement (in arXiv:1505.05245 and arXiv:2007.11150), r²SCAN put the d states of Zn and Cd 1.6 to 3.2 eV too high.", "Energies are from the valence-band top, and states are counted down to −12 eV, or −17 for Cs 5p and Zn 3d. A shell may have gaps between its marks, so its centre is a mean and needn't be a level. Weight in a distant band can pull a mark far out, and the centre too.", "The shares of the highest filled and the lowest empty state are means over any states that are degenerate with them. Those within 0.3 eV can differ, since a flatter band nearby can outweigh that state.", "The empty d shell of Cs isn't projected on, so the other atoms' shares take in part of that weight.", "These states are calculated without spin–orbit coupling, which would split Cs 5p.", "The remaining notes are on the crystal's structure and ground state.", "The gap of a halide in r²SCAN is typically 25 to 35% too narrow, by our tests."], "caution": "Some of these results are doubtful; see the notes after them.", "values": {"filled_shells": {"Cs 5p": {"electrons_per_atom": 5.9, "centre_eV": -4.91, "lower_mark_eV": -5.2, "upper_mark_eV": -3.6}, "Zn 3d": {"electrons_per_atom": 9.9, "centre_eV": -2.62, "lower_mark_eV": -3.6, "upper_mark_eV": -0.1}, "F 2p": {"electrons_per_atom": 5.8, "centre_eV": -1.36, "lower_mark_eV": -3.5, "upper_mark_eV": -0.1}}, "shares_within_0.3_eV_of_the_valence_band_top_percent": {"F 2p": 69, "Zn 3d": 29, "the rest": 2}, "shares_within_0.3_eV_of_the_conduction_band_bottom_percent": {"F 2p": 6, "the rest": 94}, "shares_of_the_highest_filled_state_percent": {"F 2p": 73, "Zn 3d": 26, "the rest": 1}, "shares_of_the_lowest_empty_state_percent": {"F 2p": 5, "the rest": 95}}, "structure": {"cell": {"a": 6.19, "c": 8.139}, "sites": [["Cs", "1a", 0, 0, 0], ["Cs", "2d", "1/3", "2/3", 0.3463], ["Na", "1b", 0, 0, 0.5], ["Zn", "2d", "1/3", "2/3", 0.7722], ["F", "2d", "1/3", "2/3", 0.0001], ["F", "6i", 0.1704, 0.8296, 0.6757]], "relaxed_in": "r²SCAN", "starting_structure": "a calculated one from the Alexandria database"}, "ground_state": {"method": "r²SCAN", "program": "our DFT code", "energy_above_hull_meV_per_atom": 39, "magnetic_order": "none"}, "notes_on_the_results": {"notes": ["The highest energy at which Cs 5p holds most of the states is −4.52 eV, and the next band begins 0.75 eV above that.", "The rest of the states lies in shells that aren't named, such as most elements' outer s, or in no orbital, as between the atoms. At the conduction-band bottom it is so large that the named shells are a poor description. Most metals' empty p shells aren't projected on, so their neighbours' counts and shares take in part of that weight."]}, "run_times": {"this_property": ["Our DFT code, r²SCAN single point with density of states (14 atoms, 75 k-points, 847-point k-mesh for the density of states): 23 s on 16 vCPUs (Intel Xeon)."]}}